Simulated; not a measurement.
{"formula": "Sr8Pd2Pt", "space_group": "C2/m", "property": "orbital make-up of the electronic states", "method": {"name": "r²SCAN, with Löwdin's projections of the states", "program": "our DFT code", "known_error": "In our tests on 61 crystals, our DFT code and VASP agreed within 0.05 eV on a centre and 1 point on a share nine times in ten, but another choice of orbitals often changes a share by 10 to 60% of itself, and typically moves a centre by 0.1 eV, or by 0.3 for an early metal's d and 0.7 for a metal's p."}, "notes": ["Our DFT code projects the states on free atoms' orbitals, made orthogonal by Löwdin's method, and our own script averages over energy, so counts and shares are approximate.", "A shell's centre is the mean energy of the middle 80% of its filled states, over all its element's atoms, and its marks are the means around their 10% and 90% points. Its count includes its share of the bonds, so a formally empty shell has one too.", "Energies are from the Fermi level, and states are counted down to −12 eV. A shell may have gaps between its marks, so its centre is a mean and needn't be a level. Weight in a distant band can pull a mark far out, and the centre too.", "Densities of states are of both spins, and are converged to about 5%, except beside narrow peaks and in dips. Those at the Fermi level are averaged over about 0.1 eV, so beside a steep edge they take in its tail.", "The rest of the states lies in shells that aren't named, such as most elements' outer s, or in no orbital, as between the atoms. Most metals' empty p shells aren't projected on, so their neighbours' counts and shares take in part of that weight.", "The empty d shell of Sr is projected on for the shares, and not for the counts.", "The d shell of Sr is wide enough to take in part of the neighbours' states, so its weight at the Fermi level can be too high.", "These states are calculated without spin–orbit coupling, which would split Pt 5d."], "values": {"filled_shells": {"Pd 4d": {"electrons_per_atom": 9.8, "centre_eV": -2.76, "lower_mark_eV": -2.9, "upper_mark_eV": -2.6}, "Pt 5d": {"electrons_per_atom": 9.6, "centre_eV": -3.1, "lower_mark_eV": -3.3, "upper_mark_eV": -2.8}}, "states_at_the_fermi_level_per_eV_per_atom": 0.49, "mean_states_per_eV_per_atom_in_ranges_from_the_fermi_level": {"−1.5 to 0 eV": 0.54, "−0.3 to 0 eV": 0.46, "0 to 0.3 eV": 0.6, "0 to 1.5 eV": 1.02}, "shares_at_the_fermi_level_percent": {"Sr 4d": 70, "Pd 4d": 2, "Pt 5d": 1, "the rest": 28}, "states_at_the_fermi_level_per_eV_per_atom_of_its_element": {"Sr 4d": 0.47, "Pd 4d": 0.055, "Pt 5d": 0.047}}, "structure": {"cell": {"a": 13.315, "b": 9.588, "c": 7.328, "beta": 107.7}, "sites": [["Sr", "4i", 0.138, 0, 0.7524], ["Sr", "4i", 0.4218, 0, 0.2366], ["Sr", "8j", 0.145, 0.2055, 0.2584], ["Pd", "4i", 0.3142, 0, 0.5547], ["Pt", "2a", 0, 0, 0]], "relaxed_in": "r²SCAN", "starting_structure": "a calculated one from the Alexandria database"}, "ground_state": {"method": "r²SCAN", "program": "our DFT code", "energy_above_hull_meV_per_atom": 25, "magnetic_order": "none"}, "notes_on_the_results": {"notes": ["Within 1.5 eV of the Fermi level the density of states, per eV and atom and averaged over about 0.1 eV, is highest (1.44) at +1.25 eV. Within 1.5 eV of the Fermi level it is lowest (0.30) at the lower end of that range."]}, "run_times": {"this_property": ["Our DFT code, r²SCAN single point with density of states, 2 runs (11 atoms, 5×5×5 k-mesh, 810-point k-mesh for the density of states): 57 to 60 s each on 16 vCPUs (AMD EPYC).", "Of these, the runs added for the analysis of the shells (methods run: r²SCAN) used 16 vCPU-minutes.", "Of these, the runs added for the analysis of the Fermi level (methods run: r²SCAN) used 15 vCPU-minutes.", "A calculation may also rest on runs that weren't added for it."]}}